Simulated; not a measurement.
{"film": "amorphous SiOₓ with x = 1.75", "guest": "Ir", "charge": "+1", "method": "Plane-wave PAW DFT in our DFT code, at Γ, in fixed periodic cells with one added atom of the guest. Many starts were proposed by a learned potential, and r²SCAN found every structure here, with a cutoff of 330 eV, coarse grids and a held total spin. Energies are single points at those structures, with a free spin and the program's search for lower electronic states, in r²SCAN, r²SCAN+rVV10 and PBEsol at 570 eV, and in HSE06 and DD-PBE0 at 510 eV. (The cutoffs are smooth, and the program's warnings quote their upper ends, 10% higher.) Another method may prefer another site, spin or path than r²SCAN's. DD-PBE0 is PBE0 with 1/ε∞ of exact exchange, here 0.43. A full shell with a wide gap was tested for a magnetic state only in r²SCAN. There is no spin–orbit coupling, and no thermal or zero-point term. A cell's highest filled and lowest empty Kohn–Sham levels are given where they lie at the guest, shifted for its images, which can put them outside the gap.", "cells": "The film is modelled by 5 periodic cells, with no surface, which were chosen from 12 for a low energy and a wide gap. Each was built from chosen groups, with no dangling bond, by Wooten, Winer and Weaire's bond switching on our own rough springs, at a chosen 2.2 g/cm³, so its chemistry is assumed, and a deposited film has more defects. The learned potential PET-MAD-S 1.6 then relaxed each, with or without a brief anneal, and kept whichever of 30 or more local disturbances lowered it, and r²SCAN+rVV10 relaxed it to zero stress. This record uses 2 of them.", "check_against_measurements": "This film and charge haven't been checked. In the method's main check, which it missed, singly charged ions' barriers in SiO₂ and As₂Se₃ were about a quarter too low. Six looser comparisons were from 56% too low to 31% too high, and four disputed or doubtful measurements were missed by factors of 2 to 9.", "known_errors": "Cells' barriers scatter by a median 21% of their mean. A missed chain leaves a barrier too high, and a missed site too low. Searched twice as hard from another seed, 11 barriers under 2.8 eV moved by a mean of 7% (37% at worst). Higher ones are usually too high: 11 moved by a mean of 12% (39% at worst), mostly downwards. The RPA, at r²SCAN's structures, differed from 113 full shells' barriers by a mean of 4%, and VASP's r²SCAN from 14 barriers by 1%. In cells four times as large, 9 barriers at charge +1 moved by a mean of 1.4%, and 3 other saddles weren't found again. Real films have rarer and deeper traps, and other defects, than a few small cells do.", "film_alone": {"atoms_in_a_cell": {"Si": 40, "O": 70}, "density_g_per_cm3": 2.28, "r²SCAN_permittivity_at_Γ_as_a_median_of_three_cells": {"static": 4.16, "optical": 2.35}, "gap_at_Γ_eV": {"r²SCAN": 4.88, "r²SCAN+rVV10": 4.83, "PBEsol": 4.38, "HSE06": 5.78, "DD-PBE0": 8.06}}, "definitions": "A cell's barrier is the highest top on the lowest chain of hops found that takes the guest from its lowest site to a site at least 10 Å away, and counts from the lowest site. The search, in r²SCAN, pulled the guest from the low sites in many directions, ran elastic bands between some of them, converged the saddles that mattered, and relaxed to both sides of each. The other methods were run only at the first site and r²SCAN's one or two highest tops, so they can miss their own highest. It's that atom's own barrier, with no field and no other defect. The charge is the whole cell's, and the barrier has no correction for its images. The film's strain energy is that of its atoms as they stand, with the guest taken away, over the untouched film. Its lasting change compares the last site with the first, each emptied and relaxed. Two of the film's atoms count as bonded up to 0.33 Å over their covalent radii's sum, unless both are Si, Ge, B or P and they share two or more N, O or C neighbours. A bond is listed as broken or made only if their distance also changes by over 0.5 Å, and a metal's contacts with metals, Si or Ge aren't listed.", "this_charge's_mean_energy_over_the_stablest_at_mid-gap_eV": {"r²SCAN": 0.48, "HSE06": 0.4}, "mean_barrier_eV": {"r²SCAN": 4.58, "r²SCAN+rVV10": 4.56, "PBEsol": 4.39, "HSE06": 4.66, "DD-PBE0": 4.9}, "methods_spread_percent_of_r²SCAN's": 11, "methods_agree_on_the_cells'_order": true, "rates": {"about": "log₁₀ of the rate a second of such a move, from each method's mean barrier, with an assumed prefactor of 10¹³ a second, no field, and the film and the charge unchanged. An error of 0.2 eV is 1.5 powers of ten at 400 °C.", "100 °C": {"r²SCAN": -48.9, "r²SCAN+rVV10": -48.6, "PBEsol": -46.3, "HSE06": -49.9, "DD-PBE0": -53.2, "r²SCAN's_slowest_and_fastest_cells": [-56.0, -41.8]}, "400 °C": {"r²SCAN": -21.3, "r²SCAN+rVV10": -21.1, "PBEsol": -19.9, "HSE06": -21.9, "DD-PBE0": -23.7, "r²SCAN's_slowest_and_fastest_cells": [-25.2, -17.4]}}, "by_cell": {"cell 1": {"search": "12 paths that a learned potential proposed, 628 pulls (180 of them drawing together atoms of the film that had lost a bond) and 25 bands met 307 sites and 82 converged saddles, in 26,605 force calls, of which the last 8,008 gained little or nothing.", "barrier_eV": {"r²SCAN": 4.06, "r²SCAN+rVV10": 4.04, "PBEsol": 3.88, "HSE06": 4.02, "DD-PBE0": 4.09}, "r²SCAN": {"lowest_site": {"film's_bonds_changed": {"broken": {"Si–Si": 1, "Si–O": 1}, "made": {"Si–O": 2}}, "neighbours_Å": "Si 2.25, Si 2.28, Si 2.32, O 2.34", "cell's_moment_μB": 0, "lowest_empty_level": {"over_the_film's_valence_edge_eV": 2.32, "share_on_the_guest": 0.45}, "film's_strain_energy_eV": 6.35, "atoms_within_3.6_Å_of_the_guest_xyz": "Si -2.08 0.00 -0.85; Si -0.38 1.60 -1.59; Si 0.85 -1.90 -1.01; O -0.06 1.83 1.47; O -2.00 1.31 -1.83; O 0.62 -3.07 0.13; O -0.30 3.05 -0.84; O -3.09 0.75 0.45; O -2.40 -1.70 1.35; O 2.49 -1.86 -1.16; Si -0.60 1.45 2.99; O -1.87 0.45 2.82; Si -0.09 3.33 0.73; O 0.32 1.62 -3.02; Si -2.93 -0.26 1.84; O 0.40 -2.40 -2.50; O -3.10 -1.07 -1.46"}, "highest_top": {"distance_from_the_lowest_site_Å": 0.9, "film's_bonds_changed_since_then": {"broken": {"Si–Si": 1, "Si–O": 3}, "made": {"Si–O": 2}}, "neighbours_Å": "Si 2.09, O 2.12, Si 2.15", "cell's_moment_μB": 0, "highest_filled_level": {"over_the_film's_valence_edge_eV": 0.47, "share_on_the_guest": 0.83}, "lowest_empty_level": {"over_the_film's_valence_edge_eV": 2.45, "share_on_the_guest": 0.4}, "film's_strain_energy_eV": 7.48, "atoms_within_3.6_Å_of_the_guest_xyz": "Si -1.96 -0.66 0.30; O 0.09 -1.90 0.93; Si -0.69 1.85 -0.86; Si 1.16 -2.48 -0.13; O 2.48 -1.54 -0.35; O -0.44 1.92 2.44; O 0.53 -2.71 -1.61; O -1.18 3.08 0.09; O -2.52 -1.13 1.92; O -1.23 2.24 -2.30; O -3.32 -0.82 -0.49; Si -0.38 3.22 1.50"}, "hops": [{"top_eV": 4.06, "neighbours_at_the_top_Å": "Si 2.09, O 2.12, Si 2.15", "next_site_eV": 0.88, "neighbours_there_Å": "Si 2.11, O 2.23, Si 2.24, Si 2.29", "guest_moves_Å": 1.3, "film's_largest_move_Å": 3.5, "lesser_sites_passed": 7}, {"top_eV": 3.84, "neighbours_at_the_top_Å": "O 1.93, Si 2.22, Si 2.34, Si 2.56, Si 2.58", "next_site_eV": 0.26, "neighbours_there_Å": "Si 2.27, Si 2.34, Si 2.36, Si 2.46, O 2.57, Si 2.62", "guest_moves_Å": 3.7, "film's_largest_move_Å": 2.3, "lesser_sites_passed": 10}, {"top_eV": 3.7, "top_is": "the highest point of a pull or a band, as no saddle converged", "neighbours_at_the_top_Å": "Si 2.10, O 2.21, Si 2.31, O 2.54", "next_site_eV": 0.81, "neighbours_there_Å": "Si 2.22, Si 2.30, Si 2.30, O 2.48, Si 2.82", "guest_moves_Å": 1.3, "film's_largest_move_Å": 1.7, "lesser_sites_passed": 5}, {"top_eV": 3.32, "neighbours_at_the_top_Å": "Si 2.15, O 2.22, O 2.24, Si 2.26, Si 2.34", "next_site_eV": 0.55, "neighbours_there_Å": "Si 2.12, Si 2.38, Si 2.38, O 2.55", "guest_moves_Å": 2.6, "film's_largest_move_Å": 2.8, "lesser_sites_passed": 2}, {"top_eV": 2.92, "neighbours_at_the_top_Å": "Si 2.18, Si 2.31, O 2.53", "next_site_eV": 0.44, "neighbours_there_Å": "Si 2.20, Si 2.27, O 2.32, Si 2.35, O 2.36", "guest_moves_Å": 1.8, "film's_largest_move_Å": 2.3, "lesser_sites_passed": 4}, {"top_eV": 2.95, "neighbours_at_the_top_Å": "Si 2.15, Si 2.33, O 2.39, O 2.49, Si 2.63", "next_site_eV": 2.27, "neighbours_there_Å": "Si 2.17, Si 2.29, O 2.39, Si 2.56, Si 2.56", "guest_moves_Å": 3.5, "film's_largest_move_Å": 2.0, "lesser_sites_passed": 7}], "film's_bonds_changed_at_the_end": {"broken": {"Si–Si": 4, "Si–O": 5}, "made": {"Si–Si": 2, "Si–O": 5}}, "lasting_change_in_the_film_eV": -1.65}}, "cell 2": {"search": "21 paths that a learned potential proposed, 1043 pulls (292 of them drawing together atoms of the film that had lost a bond) and 26 bands met 354 sites and 118 converged saddles, in 39,466 force calls, of which the last 7,608 gained little or nothing. It had gone on from a lower site that was found after it first ended.", "barrier_eV": {"r²SCAN": 5.11, "r²SCAN+rVV10": 5.09, "PBEsol": 4.9, "HSE06": 5.3, "DD-PBE0": 5.72}, "r²SCAN": {"lowest_site": {"film's_bonds_changed": {"broken": {"Si–Si": 2, "Si–O": 2}, "made": {"Si–O": 2}}, "neighbours_Å": "Si 2.15, O 2.28, Si 2.29, Si 2.31, O 2.39", "cell's_moment_μB": 0, "lowest_empty_level": {"over_the_film's_valence_edge_eV": 1.98, "share_on_the_guest": 0.38}, "film's_strain_energy_eV": 5.05, "atoms_within_3.6_Å_of_the_guest_xyz": "Si 2.13 -0.09 -0.24; O -0.92 1.24 1.67; Si 0.24 -2.26 -0.27; Si -0.37 0.90 -2.10; O -2.34 0.46 -0.11; O -1.26 -2.69 0.22; Si -2.33 1.72 0.94; O -1.64 -0.01 -2.58; O 1.29 -2.66 0.94; O -0.94 2.43 -1.91; Si -2.90 -0.15 -1.55; Si 0.18 1.93 2.68; O 1.53 2.26 1.87; O 3.20 0.51 0.79; O 2.90 -0.74 -1.48; O 0.77 1.05 -3.21; O 0.63 -3.16 -1.56"}, "highest_top": {"distance_from_the_lowest_site_Å": 0.6, "film's_bonds_changed_since_then": {"broken": {"Si–O": 1}, "made": {"Si–Si": 1, "Si–O": 1}}, "neighbours_Å": "Si 2.26, O 2.31, Si 2.33, O 2.37, Si 2.38, O 2.50", "cell's_moment_μB": 0.0, "guest's_Hirshfeld_moment_μB": 0.5, "film's_strain_energy_eV": 8.1, "atoms_within_3.6_Å_of_the_guest_xyz": "Si 2.18 -0.44 -0.44; O -1.44 0.84 1.60; Si -0.28 -2.31 -0.14; O 1.61 0.58 -1.64; Si -1.02 0.68 -2.05; O 1.00 1.62 1.63; Si -0.30 1.53 2.61; O 0.69 -2.86 1.05; O 3.04 0.18 0.78; O -1.82 -2.62 0.29; O -1.48 2.23 -1.78; O -2.33 -0.23 -2.36; O -3.31 0.46 -0.09; Si -2.87 1.52 1.00; Si 2.65 1.50 1.68; O -0.13 0.77 -3.40; O 0.07 -3.25 -1.44; O 2.95 -1.42 -1.46"}, "hops": [{"top_eV": 5.11, "neighbours_at_the_top_Å": "Si 2.26, O 2.31, Si 2.33, O 2.37, Si 2.38, O 2.50", "next_site_eV": 2.75, "neighbours_there_Å": "O 2.08, O 2.15, Si 2.18, Si 2.20, O 2.36", "guest_moves_Å": 0.7, "film's_largest_move_Å": 3.9, "lesser_sites_passed": 1}, {"top_eV": 4.81, "neighbours_at_the_top_Å": "O 2.05, O 2.08, Si 2.26, O 2.56", "next_site_eV": 3.24, "neighbours_there_Å": "O 2.04, O 2.07, Si 2.19, Si 2.29, O 2.45", "guest_moves_Å": 3.1, "film's_largest_move_Å": 0.8, "lesser_sites_passed": 2}, {"top_eV": 5.08, "neighbours_at_the_top_Å": "O 2.08, O 2.10, O 2.11, O 2.58, O 2.63", "next_site_eV": 4.25, "neighbours_there_Å": "O 2.05, O 2.08, O 2.11, O 2.13, Si 2.90", "guest_moves_Å": 3.6, "film's_largest_move_Å": 0.8, "lesser_sites_passed": 5}, {"top_eV": 4.97, "neighbours_at_the_top_Å": "O 2.06, O 2.10, O 2.22, O 2.35, Si 2.44, Si 2.55", "next_site_eV": 0.46, "neighbours_there_Å": "Si 2.20, Si 2.24, O 2.29, Si 2.32, O 2.51", "guest_moves_Å": 2.8, "film's_largest_move_Å": 1.1, "lesser_sites_passed": 4}, {"top_eV": 1.21, "neighbours_at_the_top_Å": "O 2.19, Si 2.21, Si 2.28, Si 2.28", "next_site_eV": 0.12, "neighbours_there_Å": "Si 2.20, Si 2.23, Si 2.27", "guest_moves_Å": 2.6, "film's_largest_move_Å": 1.3, "lesser_sites_passed": 2}, {"top_eV": 1.94, "top_is": "a site with next to no barrier beside it", "neighbours_at_the_top_Å": "Si 2.30, Si 2.41, Si 2.45, Si 2.57, O 2.57", "next_site_eV": 1.94, "neighbours_there_Å": "Si 2.30, Si 2.41, Si 2.45, Si 2.57, O 2.57", "guest_moves_Å": 1.2, "film's_largest_move_Å": 1.0}], "film's_bonds_changed_at_the_end": {"broken": {"Si–O": 2}, "made": {"Si–Si": 3, "Si–O": 2}}, "lasting_change_in_the_film_eV": -0.64}}}, "doubts": ["Some of these results are doubtful; see the notes after them."], "notes_on_the_results": {"doubts": ["At the highest top in cell 2, in HSE06, a hole lies in the film, or in a new bond between its anions.", "At the highest top in cell 2, in DD-PBE0, much of the spin lies in the film, away from the guest.", "At the highest top in cell 2, the state in r²SCAN, r²SCAN+rVV10, HSE06 and DD-PBE0 has opposite spins on different atoms, but the structure was found without spin."]}, "run_times": ["further relaxations at one charge, in r²SCAN at the searches' cutoff, in our DFT code, 2 runs (111 atoms): 93 to 100 s each on one H100.", "a stretch of the search for hops, in r²SCAN at the searches' cutoff, in our DFT code, 6 runs (111 atoms): 308 to 2,388 s each on one H100.", "searches for saddles and their ends with a learned potential, and not DFT, 6 runs (111 atoms): 413 to 714 s each on one shared H100.", "saddles from proposed paths, in r²SCAN at the searches' cutoff, in our DFT code, 3 runs (111 atoms): 277 to 299 s each on one H100.", "bands that could complete a lower chain, in r²SCAN at the searches' cutoff, in our DFT code, 3 runs (111 atoms): 68 to 78 s each on one H100.", "single points in r²SCAN, with the search for lower states, in our DFT code, 9 runs (110 to 111 atoms): 46 to 1,063 s each on 8 vCPUs (AMD EPYC 9755, Intel Xeon 6975P-C).", "single points in r²SCAN, then r²SCAN+rVV10, then PBEsol, with the search for lower states, in our DFT code, 5 runs (111 atoms): 188 to 721 s each on 8 vCPUs (AMD EPYC 9755).", "single points in HSE06, then DD-PBE0, with the search for lower states, in our DFT code, 5 runs (111 atoms): 30 to 83 s each on one H100.", "relaxations of the film with the guest taken out, in r²SCAN at the searches' cutoff, in our DFT code, 3 runs (110 atoms): 158 to 266 s each on 4 vCPUs (AMD EPYC 9755)."]}